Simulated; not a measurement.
{"formula": "KRa2IO6", "space_group": "Fm-3m", "property": "relaxed structure and formation energy", "method": {"name": "r²SCAN", "program": "our DFT code", "known_error": "On oxides and halides in our tests, it missed measured formation enthalpies by 0.07 eV per atom and volumes by 1% on average."}, "notes": ["A learned potential took the relaxation's first steps, and DFT finished it. No distortion of lower symmetry was looked for, except any that an order of spins or orbitals brings, so the crystal may be unstable against one.", "The values with spin–orbit coupling rest on a further run, with no atom moved. All the others leave it out. In our tests on six compounds, our DFT code and VASP differed by 0.01 eV per atom on average in the coupling's effect on the formation energy.", "The hull is built from a list of measured and predicted phases of these elements, in the same method. Most of those were relaxed by a learned potential and then loosely by DFT, which in a few left the potential's cell as it was.", "The formation energy is relative to bcc K, bcc Ra, solid I₂ and O₂ molecules.", "Our list of phases has no other structure of this formula, so none was compared.", "Nearly all the compounds of Ra from which the hull is built are copies of like elements' compounds, so a missing competing phase is likelier than usual.", "Radium has no stable isotope, so this crystal is radioactive.", "The gap in r²SCAN is typically 20 to 30% too narrow, by our tests."], "values": {"formation_energy_eV_per_atom": -1.894, "energy_above_hull_meV_per_atom": 0, "cohesive_energy_eV_per_atom": 4.1, "band_gap_eV": 3.61, "gap_is_direct": true, "least_direct_gap_eV": 3.61, "density_g_per_cm3": 7.09, "volume_Å3_per_atom": 16.72, "magnetic_order": "none", "formation_energy_with_spin_orbit_eV_per_atom": -1.883, "band_gap_with_spin_orbit_eV": 3.61, "least_direct_gap_with_spin_orbit_eV": 3.61, "dimensions_of_bonding": 3, "is_polar": false, "nearest_neighbours_Å": {"I–O": 1.88, "K–O": 2.49, "Ra–O": 3.11}, "neighbours": {"K": "6 O at 2.49 Å [KO₆ octahedron]", "Ra": "12 O at 3.11 Å [RaO₁₂ cuboctahedron]", "I": "6 O at 1.88 Å [IO₆ octahedron]", "O": "1 I at 1.88 Å, 1 K at 2.49 Å and 4 Ra at 3.11 Å"}, "shortest_distances_of_other_pairs_Å": {"K–Ra": 3.79}, "lowest_mixture_of_other_formulas": [{"formula": "Ra5I2O12", "space_group": "Pnma", "share_of_atoms": 0.76, "formation_energy_eV_per_atom": -1.982, "structure_is_by_analogy": true}, {"formula": "K5IO6", "space_group": "C2/m", "share_of_atoms": 0.24, "formation_energy_eV_per_atom": -1.368, "structure_is_by_analogy": true}], "energy_above_that_mixture_meV_per_atom": -60}, "structure": {"cell": {"a": 8.745}, "sites": [["K", "4a", 0, 0, 0], ["Ra", "8c", 0.25, 0.25, 0.25], ["I", "4b", 0.5, 0.5, 0.5], ["O", "24e", 0.2845, 0, 0]], "relaxed_in": "r²SCAN", "before_relaxation": {"source": "a guess, made by putting other elements into another crystal's structure, with its cell estimated from like compounds, by learned potentials and a fit to DFT's volumes", "space_group": "Fm-3m", "cell": {"a": 8.764}, "sites": [["K", "4a", 0, 0, 0], ["Ra", "8c", 0.25, 0.25, 0.25], ["I", "4b", 0.5, 0.5, 0.5], ["O", "24e", 0.2818, 0, 0]]}}, "notes_on_the_results": {"notes": ["Through its 12 O, Ra shares faces with 6 Ra and 4 I, and corners with 12 Ra. Through its 6 O, I shares faces with 8 Ra. That count leaves out K.", "The relaxed crystal is itself among the listed phases, one built by analogy with a form of KBa₂IO₆.", "No moments survive from a start with parallel spins.", "The band gap is direct, at Γ."]}, "run_times": {"relaxation_and_ground_state": ["The learned potential PET-MAD, first guess at the structure, which DFT may not use (10 atoms): 17 s on 4 vCPUs (AMD EPYC).", "Our DFT code, r²SCAN single point, 3 runs (10 atoms): from 3 s (4×4×4 k-mesh) to 11 s (4×4×4 k-mesh, spin-polarised) on 4 vCPUs (AMD EPYC), summing to 20 s.", "Our DFT code, r²SCAN relaxation (10 atoms, 4×4×4 k-mesh, 5 steps): 12 s on 4 vCPUs (AMD EPYC).", "Our DFT code, r²SCAN single point with band energies, 2 runs (10 atoms, 4×4×4 k-mesh): 5 s (bands at 2 k-points) and 7 s (bands at 32 k-points) on 4 vCPUs (AMD EPYC).", "Our DFT code, r²SCAN+SOC single point with band energies (10 atoms, 4×4×4 k-mesh, bands at 7 k-points): 23 s on 4 vCPUs (AMD EPYC).", "Together these used 5.6 vCPU-minutes."]}}